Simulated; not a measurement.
{"formula": "Lu2O3", "space_group": "Ia-3", "property": "relaxed structure and ground state", "method": {"name": "MS2", "program": "VASP 6.6.1", "in_general": "The crystal is relaxed with density functional theory in VASP, a plane-wave PAW code, using MS2, a meta-GGA functional, with spin. DFT starts from a learned potential's guess (PET-MAD or PET-OMat) where that lies near the starting structure, and from the starting structure too where the guess goes far. A few collinear magnetic orders are tried wherever a moment survives, and the relaxation keeps the starting symmetry unless such an order lowers it. All this is at 0 K, for perfectly ordered crystals, without zero-point energy, spin–orbit coupling, a Hubbard U or long-range dispersion forces. VASP gives the energies, forces and stresses, and our own optimiser moves the atoms and the cell, with the stress corrected for the finite cutoff. In our tests, runs on one structure settled in states up to 0.17 eV per atom apart, and volumes were up to 8% too small."}, "values": {"volume_Å3_per_atom": 13.88, "density_g_per_cm3": 9.52, "formation_energy_eV_per_atom": -3.583, "band_gap_eV": 3.67, "least_direct_gap_eV": 3.67, "magnetic_order": "none"}, "structure": {"cell": {"a": 10.355}, "sites": [["Lu", "8a", 0, 0, 0], ["Lu", "24d", 0.2833, 0, 0.25], ["O", "48e", 0.0974, 0.1418, 0.6298]], "relaxed_in": "MS2", "starting_structure": "a published one from the Crystallography Open Database, whose coordinates are uncertain", "before_relaxation": {"space_group": "Ia-3", "cell": {"a": 10.396}, "sites": [["Lu", "8a", 0, 0, 0], ["Lu", "24d", 0.28, 0, 0.25], ["O", "48e", 0.105, 0.135, 0.63]]}}, "measured": ["Measured at an unlisted temperature: a = 10.396 Å (Bommer, Zeitschrift für anorganische und allgemeine Chemie 241, 273, 1939; COD 1537844). Cells that old were often given in kX units, and so may be 0.2% too short. The relaxed volume is 1.2% smaller. Only the cell is compared, since that entry's coordinates are uncertain."], "notes_on_the_results": {"notes": ["Relaxed Lu₂O₃: space group Ia-3, 40 atoms in the primitive cell, 13.88 Å³ per atom, 9.52 g/cm³", "Neighbours: Lu1 has 6 O at 2.23 Å [LuO₆ octahedron, angles 80 to 100°]. Lu2 has 6 O (2 at 2.19, 2 at 2.21 and 2 at 2.29 Å). O has 4 Lu at 2.19 to 2.29 Å. The shortest Lu–Lu distance is 3.43 Å.", "Formation energy: −3.583 eV per atom, from hcp Lu (space group P6_3/mmc) and O₂ molecules.", "Magnetism: no moments survive from a start with parallel spins.", "Band gap (MS2): 3.67 eV, direct, at Γ."]}, "run_times": {"this_calculation": ["The learned potential PET-MAD, first guess at the structure, which DFT may not use (40 atoms): 10 s on 4 vCPUs (Intel Xeon).", "VASP, MS2 single point, 2 runs (40 atoms): 15 min (32 k-points) and 28 min (2×2×2 k-mesh, spin-polarised, light settings) on 16 vCPUs (AMD EPYC).", "The learned potential PET-OMat, finite-difference Hessian to precondition DFT's relaxation (40 atoms): 9 s on 4 vCPUs (Intel Xeon).", "VASP, MS2 relaxation (40 atoms, 2×2×2 k-mesh, 8 steps): 80 min on 16 vCPUs (AMD EPYC).", "VASP, MS2 single point with band energies (40 atoms, 3×3×3 k-mesh, bands at 27 k-points): 76 min on 16 vCPUs (AMD EPYC).", "Together these used 53 vCPU-hours."]}}